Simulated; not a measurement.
{"formula": "Cs2HgCoCl6", "space_group": "Fm-3m", "property": "refractive index and optical absorption", "method": {"name": "r²SCAN+U+rVV10 by independent particles, moved to HSE06's gap, without excitons, local fields, phonons or spin–orbit coupling", "program": "dft", "known_error": "We have no test on magnets, and in our tests on 54 other crystals with direct gaps over 1.2 eV, it missed the refractive index measured below the gap by 3% on average."}, "notes": ["In a magnet one shift for all transitions is crude, and those within an ion's own shell, which colour many such crystals, are missing. Its magnetic order, with its orbitals, has less symmetry than the given structure, and so adds to any difference between polarisations. Domains, or warmth, would average that part out. If p, d or f levels of Hg form a band edge, spin–orbit coupling mixes them, which can brighten a weak or forbidden transition, though not one that parity forbids.", "The onsets share the error of HSE06's gap. In our tests on 44 magnetic insulators of 3d metals, HSE06 missed the measured gap, mostly an edge of absorption, by 0.7 eV on average, and was usually too wide.", "The remaining notes are on the crystal's structure and ground state.", "In our tests on five chlorides and bromides, the gap in r²SCAN with a U was up to 1.5 eV too narrow.", "r²SCAN+U+rVV10 can choose the wrong magnetic order, or give one to a crystal that really has none."], "caution": "Some of these results are doubtful; see the notes after them.", "structure": {"cell": {"a": 10.234}, "sites": [["Cs", "8c", 0.25, 0.25, 0.25], ["Hg", "4a", 0, 0, 0], ["Co", "4b", 0.5, 0.5, 0.5], ["Cl", "24e", 0.2601, 0, 0]], "relaxed_in": "r²SCAN+U+rVV10 (U = 2.3 eV on Co)", "starting_structure": "a calculated one from the Open Quantum Materials Database"}, "values": {"refractive_index_at_long_wavelengths": 1.94, "electronic_permittivity": 3.77, "refractive_index_at_589_nm": 2.03, "abbe_number": null, "onset_of_direct_absorption_at_1_per_μm_eV": 3.03, "onset_above_band_gap_eV": 1.13, "onset_of_direct_absorption_at_10_per_μm_eV": 3.48, "direct_absorption_at_589_nm_per_μm": 0.015, "efficiency_of_an_ideal_solar_cell_0.5_μm_thick_by_direct_absorption_percent": 3.5}, "ground_state": {"method": "r²SCAN+U+rVV10", "program": "dft", "energy_above_hull_meV_per_atom": 19, "magnetic_order": "antiferromagnetic", "kind_of_order_is_decided_in_this_method": false}, "notes_on_the_results": {"notes": ["Every transition is moved up by 0.71 eV, which makes the least direct gap 1.90 eV, as in HSE06. That is also its band gap.", "The transition across r²SCAN+U+rVV10's least direct gap is forbidden or nearly so: its Kane energy 2|p|²/m is under 0.01 eV. The first transition at that point whose mean Kane energy is 1 eV or more lies 1.13 eV higher.", "Direct absorption that is under 1 per μm, but can still matter in a thick piece, begins at the least direct gap of 1.90 eV.", "The polarisations' onsets lie close together: their spread, from where one reaches 1 per μm to where all do, is 0.02 eV.", "Up to 9 eV, the mean ε₂, smoothed by 0.1 eV, has peaks of 2.7 at 4.2 eV and 1.9 at 6.1 eV.", "Light of 589 nm lies above the direct gap, so the index there is the real part of a complex one, which we haven't tested and which can change fast with the wavelength. The mean index rises by 0.0811 from 656 to 486 nm, for an Abbe number of 12.7, which doesn't count, since the crystal absorbs at or near those wavelengths.", "Sunlight (AM1.5G) offers 17.1 mA/cm² above the band gap of 1.90 eV, of which a film 500 nm thick on a mirror, with no reflection at its front, absorbs 2.5. With only the radiative loss of a perfect absorber with that gap, a film's efficiency would be 3.5%.", "The order of its spins splits polarisations that the given structure makes alike, so the spread of the onsets is unsure, and the birefringence may owe something to that order.", "The remaining notes are on the crystal's structure and ground state.", "The magnetic order is undecided, since the states that were compared may fill their orbitals differently."]}, "run_times": {"this_property": ["HSE06 single point with band energies (20 atoms, 18 k-points, bands at 1 k-point, spin-polarised): 2.0 min on 16 vCPUs (Intel Xeon).", "r²SCAN+U+rVV10 single point with independent-particle optics (20 atoms, 108 k-points, 203 bands, k·p interpolation between the k-points, spin-polarised): 4.6 min on 16 vCPUs (Intel Xeon).", "r²SCAN+U+rVV10 single point with independent-particle optics (20 atoms, 108 k-points, 1 k-point for the optics, 41 empty bands, spin-polarised): 89 s on 16 vCPUs (Intel Xeon).", "Together these used 2.2 vCPU-hours."]}}